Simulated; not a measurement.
{"formula": "RbDyO2", "space_group": "R-3m", "property": "point defect", "of": {"defect": "interstitial H"}, "method": {"name": "HSE06 supercell at one k-point, with the atoms held where r²SCAN left them after a search in PBEsol, and corrected for its size", "program": "VASP 6.6.1, with our DFT code for the band gap and the permittivities, and pydefect 0.10.1 for the correction", "known_error": "Hydrogen's levels were 0.09 eV from measured ones on average in eight semiconductors, though in wide gaps it came out deep where a shallow state is also seen."}, "notes": ["Charges from +1 to −1 were calculated, in a supercell of 48 atoms whose images lie 9.7 Å apart. There, at one mean-value k-point, away from Γ, VASP relaxed ten defect structures with PBEsol, and then, with r²SCAN, the best at each charge that the defect held. A relaxation stops, often at its first step in the second functional, once it is predicted to gain under 4 meV more in the first or 8 meV in the second, and that gain is counted. One that runs out of steps may have up to 50 meV left. The size correction (after Kumagai and Oba) uses a static permittivity of 10.0 to 17.0 by axis.", "Only its likeliest places were calculated, so a lower one may have been missed. Only the nearest neighbours are listed, so longer bonds may be left out.", "The remaining notes are on the crystal's structure and ground state.", "Dy is calculated as trivalent, with its 4f electrons held in the core, so their moment and levels are left out. Its PAW file is pslibrary's, regenerated with an added f projector that was set by agreement with VASP.", "The gap in r²SCAN is usually too narrow, but the 4f levels that are left out, above all Pr's and Tb's, can really lie inside a wide gap, and make the real one narrower still."], "caution": "Some of these results are doubtful; see the notes after them.", "values": {"host_band_gap_eV": 5.08, "stable_charges": [1, -1], "transition_levels": [{"charges": "+1/-1", "above_valence_band_eV": 3.67, "below_conduction_band_eV": 1.4}]}, "structure": {"cell": {"a": 3.478, "c": 19.527}, "sites": [["Rb", "3a", 0, 0, 0], ["Dy", "3b", 0, 0, 0.5], ["O", "6c", 0, 0, 0.2253]], "relaxed_in": "r²SCAN", "starting_structure": "a measured one from the Crystallography Open Database"}, "ground_state": {"method": "r²SCAN", "program": "our DFT code", "energy_above_hull_meV_per_atom": 0, "magnetic_order_without_4f_moments": "none"}, "notes_on_the_results": {"notes": ["VASP then ran HSE06 on four of the defect's structures and on the perfect cell, with the atoms held. Those are the states that were stable in r²SCAN or might become so, and the hybrid hasn't tested any other charge. The valence-band top is the perfect cell's highest level, moved by r²SCAN's step from its k-point to the true top, and the gap of 5.1 eV is HSE06's by our DFT code. The 4f electrons of Dy are held in the core, so any band edge, level or trapping that they would bring is left out.", "As the Fermi level rises through the gap, the defect's charge goes from +1 to −1. (+1/−1) lies 3.67 eV above the valence-band top and 1.40 eV below the conduction-band bottom. It takes more than one electron at once (negative U), and there the charge 0 lies 1.17 eV higher.", "Counting from the valence-band top, the study from r²SCAN's energies, in the same gap, has (+1/−1) at 3.58 eV.", "At a charge of +1, it has 1 O at 0.96 Å. At a charge of −1, it has 1 Dy at 2.00 Å and 3 Rb at 2.33 to 2.36 Å.", "HSE06 often makes so wide a gap too narrow, by a few tenths of an eV or, in the widest, by over 2 eV, so levels may lie further from one edge or both than is given, and one just inside the true gap may be missed.", "Another form of this crystal is 2 meV per atom lower, so this one may be unstable to a distortion that this supercell can't hold."]}, "run_times": {"this_property": ["Our DFT code, r²SCAN single point (4 atoms, 196 k-points): 5 s on 4 vCPUs (AMD EPYC).", "Our DFT code, HSE06 single point with band energies (4 atoms, 81 k-points, bands at 2 k-points): 19 s on 16 vCPUs (AMD EPYC).", "Our DFT code, r²SCAN single point with band energies (4 atoms, 432 k-points, bands at 4 k-points): 7 s on 4 vCPUs (AMD EPYC).", "Our DFT code, r²SCAN DFPT Γ-point phonons, permittivity and Born charges with their ground state (4 atoms, 196 k-points, 256-point k-mesh for the field's response in a reduced basis, 672-point k-mesh for the sum of the electric susceptibility): 99 s on 4 vCPUs (Intel Xeon 6975P-C).", "pydefect, finite-size charge corrections, 16 runs: 2 to 3 s each on 4 vCPUs, summing to 44 s.", "Its runs, timed or not, include those on the perfect crystal, and the semilocal search for the defect's structures."]}}